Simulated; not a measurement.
{"material": "amorphous SiO₂/largely crystalline HfO₂ with an oxide layer of 75% W and 25% Y", "family": "dipole layers between amorphous silica and largely crystalline hafnia", "design": {"dopant": "Y", "codopant": "W", "share": 75}, "added_cations_1e14_per_cm2": {"W": 5.44, "Y": 1.81}, "method": "Learned potentials made this structure. NEP89 quenched the two films, and PET-MAD relaxed them, and then, with every mass set to 25 u, melted the middle of the stack at 5000 K, held it at 3200 K for 4.5 ps, cooled it to 1400 K in 9 ps and then to 100 K, and relaxed it. r²SCAN at 500 eV (PAW, Γ point, dipole correction) then relaxed it for up to 12 steps, towards 0.12 eV/Å. Atoms tagged 0 stayed where the potentials put them, and those tagged 2 moved as one body. The undoped stacks' and crystalline oxides' values were calculated beforehand in the DFT code, with the same PAW files. A threshold shift is the vacuum step of a blank, which is the same stack with a layer of HfO₂, less this stack's.", "check_against_measurements": "This method missed its check: for six elements, differences between mean shifts were 0.32 V off, where 0.25 was allowed and predicting no change gives 0.44. That supports a large change's direction, and not its size. The other quantities are unchecked. No measured shift was compared for W. Measured with Y alone, in other stacks: −0.14 V for 0.1 nm of its oxide, and −0.22 V for 0.7 nm (Zheng et al., IEEE Transactions on Electron Devices, 2022).", "limits": "There is no silicon channel, gate metal or fixed charge, and the layer was put at the interface by hand. The potentials have no explicit long-range electrostatics. PET-MAD's energies favour large dipoles more than r²SCAN's do, so it probably exaggerates differences between layers. The slab's free faces can set its gap. The melt's height is fixed by an assumed volume for each oxide, which the added thickness mostly repeats.", "note": "This is one small glass. Its step scatters from glass to glass by 0.6 to 1.2 V, depending on the layer, so only the mean of many is a prediction. A state's shares are as the DFT code divides it among the atoms, and another division would give other shares.", "zero_of_the_shifts": "The blank only adds HfO₂ to HfO₂, which should shift nothing, yet its vacuum step lies 0.26 ± 0.05 V from that of the stack with no layer, for an unknown cause. So the zero of these shifts is unsure by about that much, and those from the blank were mostly more negative than the measured ones. This layer's mean shift is negative from the blank and positive from the stack with no layer, so the calculation doesn't show which way it moves a threshold.", "threshold_shift_of_all_cells_V": {"mean": -0.235, "standard_error": 0.076, "cells": 127, "mean_from_the_stack_with_no_layer": 0.027}, "r2SCAN": {"vacuum_step_hafnia_less_silica_eV": -0.204, "slab_gap_eV": 1.794, "highest_filled_state_shares": {"Si": 0.01, "O": 0.94, "Hf": 0.05, "W": 0.0, "Y": 0.0}, "lowest_empty_state_shares": {"Si": 0.03, "O": 0.41, "Hf": 0.0, "W": 0.56, "Y": 0.0}, "threshold_shift_V": -1.192, "largest_force_left_eV_per_angstrom": 0.082, "dopants": {"W": {"effective_coordination_number": 4.33, "oxygen_bond_angstrom": 1.816, "share_of_its_oxygens_on_Si": 0.33, "share_of_its_oxygens_on_Hf": 0.44}, "Y": {"effective_coordination_number": 6.25, "oxygen_bond_angstrom": 2.299, "share_of_its_oxygens_on_Si": 0.55, "share_of_its_oxygens_on_Hf": 0.09}}, "Si_O_Si_bridges": 41, "oxygens_on_one_Si": 14, "O_O_bonds": 0}, "structure_from_the_learned_potentials": {"cell_angstrom": [10.5, 10.5, 30.0], "elements": "Si O O Si O O O O O O O O O O Si O O O O Si O Si O Si O O O Si O O Si O Si Si O O O O O Si O O Si Si Si Si Si O O O O O O Si Si O O O Si Si Si Si O O O O O O Si Si O O O O Hf O O Hf Hf O O Hf O O O O O Hf Hf O O Hf Hf O O Hf O O O O O Hf O O O Hf Hf Hf O O Hf O O O Hf O O O O O O O O Hf O Hf Hf Hf Hf O O O O O O O O Hf Hf Hf Hf O O O O W O W O O O O O O O W O Y O O O O O W O W W O O O Y O O", "tags": "10011111001101001000000010101101100110010001010000011001001111001111100122122122222111111222112121112121222112121222112211221121211122121222111111111111111111111111111111111", "positions_angstrom": [[5.146, 5.798, 9.618], [6.033, 1.217, 6.138], [3.886, 8.082, 8.453], [0.279, 1.127, 15.515], [10.122, 2.429, 11.555], [9.467, 4.262, 15.427], [9.617, 0.656, 9.829], [6.232, 7.098, 9.772], [4.447, 2.524, 7.864], [1.002, 2.716, 5.101], [2.135, 1.68, 12.287], [6.609, 0.576, 12.29], [8.086, 0.843, 7.823], [1.785, 7.872, 9.767], [3.244, 1.565, 8.394], [6.092, 9.52, 7.67], [0.906, 3.728, 13.448], [9.304, 9.105, 7.872], [6.905, 5.936, 5.866], [1.547, 9.244, 5.704], [5.449, 5.414, 8.116], [9.769, 4.477, 8.333], [0.288, 3.91, 7.233], [2.596, 6.413, 5.828], [6.621, 8.555, 12.2], [10.462, 9.365, 5.425], [7.543, 2.193, 10.634], [6.982, 0.121, 6.84], [9.586, 5.023, 12.157], [3.218, 3.944, 11.603], [2.14, 1.703, 5.716], [5.709, 4.678, 10.621], [0.689, 2.254, 12.776], [4.805, 9.402, 8.641], [7.857, 9.764, 5.771], [9.192, 3.198, 9.1], [1.305, 6.091, 11.524], [8.753, 5.523, 7.643], [1.642, 5.239, 5.229], [3.231, 2.401, 11.293], [5.622, 3.816, 5.965], [9.032, 7.354, 5.809], [8.516, 5.862, 6.079], [6.364, 2.078, 11.732], [4.952, 2.414, 6.313], [9.134, 2.147, 10.316], [9.152, 8.893, 6.237], [4.192, 6.049, 5.808], [2.104, 0.169, 5.163], [2.278, 7.878, 5.122], [9.487, 4.816, 5.218], [2.698, 1.973, 9.823], [3.275, 7.285, 12.301], [5.515, 5.344, 6.48], [2.284, 7.912, 8.205], [5.198, 9.672, 10.242], [2.138, 6.531, 7.382], [2.01, 1.713, 7.352], [8.732, 10.224, 8.881], [2.57, 6.949, 10.916], [10.3, 5.891, 10.991], [6.144, 4.915, 12.181], [3.814, 0.082, 8.231], [1.738, 9.137, 7.308], [10.471, 5.33, 9.51], [6.55, 3.41, 12.678], [3.628, 6.107, 9.992], [4.463, 9.662, 12.923], [5.564, 9.907, 11.837], [0.465, 4.179, 5.643], [3.65, 2.209, 5.366], [9.374, 7.266, 10.873], [7.248, 10.108, 24.833], [2.001, 3.096, 24.85], [7.05, 8.262, 20.623], [2.001, 10.101, 24.838], [4.444, 6.593, 24.899], [1.786, 8.256, 20.702], [5.873, 3.097, 23.359], [9.688, 3.1, 24.896], [7.248, 3.104, 24.826], [0.628, 10.102, 23.366], [9.69, 6.604, 24.89], [0.678, 6.685, 21.265], [6.514, 7.632, 15.496], [9.1, 5.595, 17.737], [8.632, 0.56, 19.363], [7.854, 6.092, 16.238], [7.455, 4.626, 20.82], [2.0, 6.604, 24.849], [4.444, 3.091, 24.894], [0.63, 3.103, 23.375], [1.888, 5.016, 20.715], [0.82, 8.048, 19.045], [10.013, 4.851, 23.081], [7.457, 1.376, 20.696], [2.037, 8.349, 22.887], [1.049, 10.124, 21.152], [6.438, 10.086, 21.209], [6.348, 1.756, 15.974], [7.285, 8.351, 22.882], [9.755, 6.794, 19.241], [10.011, 8.353, 23.075], [0.578, 5.024, 19.242], [2.04, 4.854, 22.894], [8.543, 8.352, 24.464], [3.292, 1.344, 24.472], [4.818, 2.862, 19.484], [3.408, 1.577, 19.984], [7.286, 4.859, 22.878], [1.536, 1.498, 20.479], [4.443, 10.094, 24.897], [8.426, 8.32, 19.305], [9.69, 10.102, 24.889], [8.54, 1.352, 24.46], [7.283, 1.352, 22.875], [6.353, 1.64, 18.951], [5.95, 6.56, 21.152], [10.012, 1.355, 23.076], [4.757, 1.345, 23.075], [6.321, 6.546, 17.648], [0.692, 2.181, 18.889], [4.762, 4.848, 23.084], [3.292, 8.343, 24.472], [8.534, 6.266, 20.74], [4.85, 6.197, 19.408], [8.54, 4.851, 24.464], [7.87, 1.064, 17.634], [5.874, 10.097, 23.364], [8.573, 3.061, 20.767], [4.14, 3.324, 14.613], [8.666, 2.813, 17.566], [2.036, 1.356, 22.887], [4.76, 8.345, 23.081], [5.949, 2.958, 21.248], [7.25, 6.603, 24.843], [3.5, 6.297, 15.142], [0.631, 6.602, 23.372], [5.879, 6.598, 23.369], [3.295, 4.845, 24.477], [10.45, 3.598, 17.716], [5.471, 8.267, 19.096], [3.423, 6.583, 17.878], [3.601, 4.487, 19.845], [4.799, 1.895, 11.296], [10.264, 8.994, 15.784], [6.126, 4.609, 19.307], [2.331, 6.439, 16.496], [7.895, 9.226, 9.921], [4.29, 8.68, 16.284], [5.166, 5.663, 13.173], [6.539, 4.598, 15.709], [0.976, 6.104, 14.427], [0.033, 1.314, 13.911], [8.675, 6.365, 14.303], [7.549, 7.65, 10.914], [7.318, 6.071, 11.858], [4.769, 7.815, 13.967], [1.21, 7.853, 16.382], [10.028, 8.723, 14.135], [9.025, 7.948, 16.585], [9.387, 0.283, 16.121], [1.091, 3.238, 21.324], [5.8, 8.346, 17.13], [6.802, 9.791, 17.169], [5.385, 3.23, 15.876], [10.02, 5.18, 14.029], [3.215, 6.883, 20.539], [1.524, 4.918, 16.76], [4.517, 3.309, 17.433], [2.874, 4.959, 13.379], [1.207, 10.305, 15.753], [0.708, 2.445, 16.233]]}, "structure_after_r2SCAN": {"cell_angstrom": [10.5, 10.5, 30.0], "elements": "Si O O Si O O O O O O O O O O Si O O O O Si O Si O Si O O O Si O O Si O Si Si O O O O O Si O O Si Si Si Si Si O O O O O O Si Si O O O Si Si Si Si O O O O O O Si Si O O O O Hf O O Hf Hf O O Hf O O O O O Hf Hf O O Hf Hf O O Hf O O O O O Hf O O O Hf Hf Hf O O Hf O O O Hf O O O O O O O O Hf O Hf Hf Hf Hf O O O O O O O O Hf Hf Hf Hf O O O O W O W O O O O O O O W O Y O O O O O W O W W O O O Y O O", "tags": "10011111001101001000000010101101100110010001010000011001001111001111100122122122222111111222112121112121222112121222112211221121211122121222111111111111111111111111111111111", "positions_angstrom": [[5.146, 5.824, 9.617], [6.033, 1.217, 6.138], [3.886, 8.082, 8.453], [0.171, 1.169, 15.556], [10.137, 2.402, 11.552], [9.459, 3.939, 15.178], [9.633, 0.662, 9.809], [6.227, 7.122, 9.768], [4.447, 2.524, 7.864], [1.002, 2.716, 5.101], [2.154, 1.676, 12.286], [6.614, 0.606, 12.283], [8.086, 0.843, 7.823], [1.758, 7.882, 9.748], [3.244, 1.565, 8.394], [6.092, 9.52, 7.67], [0.936, 3.757, 13.352], [9.304, 9.105, 7.872], [6.905, 5.936, 5.866], [1.547, 9.244, 5.704], [5.449, 5.414, 8.116], [9.769, 4.477, 8.333], [0.288, 3.91, 7.233], [2.596, 6.413, 5.828], [6.607, 8.592, 12.199], [10.462, 9.365, 5.425], [7.557, 2.209, 10.634], [6.982, 0.121, 6.84], [9.535, 5.003, 12.111], [3.231, 3.956, 11.569], [2.14, 1.703, 5.716], [5.712, 4.707, 10.616], [0.711, 2.257, 12.776], [4.805, 9.402, 8.641], [7.857, 9.764, 5.771], [9.199, 3.199, 9.098], [1.282, 6.09, 11.505], [8.753, 5.523, 7.643], [1.642, 5.239, 5.229], [3.237, 2.411, 11.29], [5.622, 3.816, 5.965], [9.032, 7.354, 5.809], [8.516, 5.862, 6.079], [6.371, 2.111, 11.729], [4.952, 2.414, 6.313], [9.148, 2.144, 10.319], [9.152, 8.893, 6.237], [4.192, 6.049, 5.808], [2.104, 0.169, 5.163], [2.278, 7.878, 5.122], [9.487, 4.816, 5.218], [2.702, 1.97, 9.821], [3.197, 7.357, 12.284], [5.515, 5.344, 6.48], [2.284, 7.912, 8.205], [5.206, 9.684, 10.23], [2.138, 6.531, 7.382], [2.01, 1.713, 7.352], [8.734, 10.226, 8.882], [2.534, 6.972, 10.9], [10.272, 5.893, 10.984], [6.105, 4.961, 12.187], [3.814, 0.082, 8.231], [1.738, 9.137, 7.308], [10.465, 5.343, 9.499], [6.535, 3.453, 12.669], [3.632, 6.142, 10.008], [4.426, 9.74, 12.878], [5.565, 9.943, 11.826], [0.465, 4.179, 5.643], [3.65, 2.209, 5.366], [9.356, 7.272, 10.877], [6.866, 10.235, 24.787], [1.618, 3.224, 24.805], [6.7, 8.398, 20.585], [1.618, 10.229, 24.792], [4.062, 6.721, 24.854], [1.417, 8.374, 20.65], [5.491, 3.224, 23.313], [9.306, 3.228, 24.851], [6.866, 3.232, 24.781], [0.246, 10.23, 23.321], [9.307, 6.731, 24.844], [0.312, 6.804, 21.203], [6.297, 7.85, 15.472], [8.857, 5.719, 17.567], [8.309, 0.675, 19.366], [7.528, 6.304, 16.225], [7.082, 4.759, 20.784], [1.618, 6.731, 24.803], [4.062, 3.219, 24.848], [0.248, 3.231, 23.33], [1.528, 5.128, 20.673], [0.471, 8.179, 18.98], [9.631, 4.979, 23.035], [7.097, 1.509, 20.657], [1.654, 8.477, 22.841], [0.685, 10.234, 21.123], [6.075, 10.214, 21.155], [6.182, 1.854, 15.918], [6.903, 8.479, 22.836], [9.422, 6.918, 19.135], [9.629, 8.48, 23.029], [0.236, 5.129, 19.187], [1.657, 4.982, 22.848], [8.161, 8.48, 24.418], [2.91, 1.472, 24.426], [4.487, 2.987, 19.41], [3.095, 1.7, 19.947], [6.904, 4.987, 22.832], [1.24, 1.597, 20.508], [4.061, 10.222, 24.851], [8.076, 8.44, 19.273], [9.307, 10.23, 24.844], [8.157, 1.479, 24.415], [6.901, 1.48, 22.829], [6.072, 1.81, 18.872], [5.591, 6.693, 21.103], [9.63, 1.482, 23.031], [4.374, 1.472, 23.03], [5.985, 6.701, 17.593], [0.368, 2.25, 18.921], [4.38, 4.976, 23.038], [2.91, 8.471, 24.427], [8.191, 6.354, 20.619], [4.475, 6.317, 19.382], [8.158, 4.979, 24.418], [7.635, 1.188, 17.614], [5.492, 10.225, 23.318], [8.189, 3.195, 20.737], [4.047, 3.384, 14.497], [8.45, 2.926, 17.5], [1.654, 1.484, 22.841], [4.378, 8.473, 23.036], [5.56, 3.08, 21.189], [6.868, 6.73, 24.797], [3.355, 6.333, 15.129], [0.248, 6.73, 23.326], [5.497, 6.726, 23.324], [2.913, 4.972, 24.431], [10.25, 3.644, 17.7], [5.123, 8.414, 19.047], [3.126, 6.75, 17.81], [3.234, 4.609, 19.747], [4.812, 1.916, 11.275], [10.02, 9.063, 15.785], [5.762, 4.751, 19.258], [2.082, 6.462, 16.412], [7.888, 9.248, 9.921], [4.021, 8.83, 16.196], [5.115, 5.737, 13.144], [6.383, 4.693, 15.697], [0.878, 6.048, 14.46], [0.049, 1.358, 13.936], [8.573, 6.247, 14.404], [7.532, 7.676, 10.929], [7.299, 6.102, 11.865], [4.595, 7.913, 13.976], [0.908, 7.832, 16.31], [9.749, 8.786, 14.138], [8.747, 8.125, 16.643], [9.218, 0.404, 16.104], [0.745, 3.359, 21.282], [5.485, 8.514, 17.125], [6.488, 9.951, 17.171], [5.22, 3.323, 15.826], [9.93, 5.1, 13.998], [2.85, 6.996, 20.494], [1.357, 4.926, 16.786], [4.273, 3.414, 17.333], [2.826, 5.006, 13.331], [1.019, 10.295, 15.805], [0.66, 2.434, 16.329]]}, "run_times": ["melt and quench of 2 cells with the learned potential PET-MAD, 64 runs (173 atoms): 2,105 to 6,368 s each on 4 vCPUs (AMD EPYC, Intel Xeon).", "r²SCAN relaxation, 128 runs (173 atoms): 142 to 796 s each on 16 vCPUs (AMD EPYC, Intel Xeon).", "HSE06 single point, 4 runs (173 atoms): 520 to 941 s each on 16 vCPUs (AMD EPYC, Intel Xeon)."]}